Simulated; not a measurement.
{"formula": "HgZn2Br6", "space_group": "C2/c", "property": "Bader charges", "method": {"name": "r²SCAN+rVV10, with Bader's analysis of the density", "program": "our DFT code", "known_error": "In our tests on over 100 crystals, our DFT code's and VASP's mean charges of an element differed by 0.01 e in the median, and by about 0.3 e at most, in perchlorates, where our DFT code's match a calculation with all the electrons."}, "notes": ["Sites are numbered by element in the order of the structure's list, and are given only where an element's atoms differ by 0.05 e or more.", "A Bader charge is not an oxidation state: in a salt it's usually smaller, and in an alloy it also counts how the atoms share the space.", "Our own script averages the atoms' charges, and gives any maximum of the density on a bond between two like atoms of a non-metal or metalloid to those atoms.", "The values leave out spin–orbit coupling.", "The remaining notes are on the crystal's structure and ground state.", "The gap of a halide in r²SCAN+rVV10 is typically 25 to 35% too narrow, by our tests.", "With spin–orbit coupling a gap in r²SCAN+rVV10 is usually too narrow, so it needn't be nearer the real one than the gap without."], "caution": "The crystal's structure or ground state is in some doubt; see the notes after the results.", "structure": {"cell": {"a": 13.959, "b": 12.55, "c": 6.594, "beta": 112.65}, "sites": [["Hg", "4e", 0, 0.1873, 0.25], ["Zn", "8f", 0.1985, 0.4187, 0.2967], ["Br", "8f", 0.1187, 0.0752, 0.6117], ["Br", "8f", 0.1279, 0.2612, 0.0791], ["Br", "8f", 0.1317, 0.4193, 0.5829]], "relaxed_in": "r²SCAN+rVV10", "starting_structure": "a calculated one from the Alexandria database"}, "values": {"mean_charges_e": {"Hg": 0.74, "Zn": 1.02, "Br": -0.46}, "charges_of_unlike_sites_e": {"Br1": -0.46, "Br2": -0.41, "Br3": -0.52}, "mean_basin_volumes_Å3": {"Hg": 23.4, "Zn": 13.7, "Br": 35.9}}, "ground_state": {"method": "r²SCAN+rVV10", "program": "our DFT code", "energy_above_hull_meV_per_atom": 24, "magnetic_order": "none"}, "notes_on_the_results": {"notes": ["The remaining notes are on the crystal's structure and ground state.", "The crystal's relaxation moved far from the starting structure."]}, "run_times": {"this_property": ["Our DFT code, r²SCAN+rVV10 single point with Bader charges (18 atoms, 75 k-points): 20 s on 16 vCPUs (Intel Xeon)."]}}